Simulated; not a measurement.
{"formula": "Mg2Ga", "space_group": "Cmcm", "property": "plasma frequency and Fermi velocity", "method": {"name": "r²SCAN", "program": "The DFT code and BoltzTraP2 26.3.1", "known_error": "In our tests on 28 metals, its plasma frequencies missed the measured ones by 13% in the median and were mostly too high, most of all in the magnets Fe and FeSn, at 1.7 and 2.6 times the measured."}, "notes": ["BoltzTraP2 interpolated the bands from 770 irreducible k-points. The sums over the Fermi surface are at 300 K, without spin–orbit coupling. The plasma frequency is Drude's, unscreened. All electrons are taken to have one mean free path λ, which isn't calculated. Correlations that make electrons heavier are left out."], "structure": {"cell": {"a": 3.338, "b": 14.755, "c": 4.796}, "sites": [["Mg", "4c", 0, 0.0614, 0.25], ["Mg", "4c", 0, 0.7341, 0.25], ["Ga", "4c", 0, 0.3921, 0.25]], "relaxed_in": "r²SCAN", "starting_structure": "a calculated one from the Alexandria database"}, "values": {"plasma_frequency_eV": 6.68, "rms_fermi_velocity_1e5_m_per_s": 9.95, "resistivity_times_mean_free_path_1e-16_ohm_m2": 11.9, "lowest_plasma_frequency_eV": 5.09, "highest_plasma_frequency_eV": 8.0, "resistivity_times_mean_free_path_along_best_axis_1e-16_ohm_m2": 9.28, "resistivity_times_mean_free_path_along_worst_axis_1e-16_ohm_m2": 17.1}, "ground_state": {"method": "r²SCAN", "program": "dft", "energy_above_hull_meV_per_atom": 74, "magnetic_order": "none"}, "notes_on_the_results": {"notes": ["The plasma frequency is 8.00 eV along a, 6.62 along c and 5.09 along b, with a root mean square of 6.68. On their own k-mesh, these sums have 0.34 states per eV and atom at the Fermi level.", "The resistivity times λ is 9.28 × 10⁻¹⁶ Ω m² along a, 11.5 along c and 17.1 along b, with a harmonic mean of 11.9.", "The remaining notes are on the crystal's structure and ground state.", "The crystal lies 74 meV per atom above another structure of this formula, a measured one (COD 1523635) in space group P-62c."]}, "run_times": {"this_property": ["r²SCAN single point with band energies (6 atoms, 360 k-points, bands at 136 k-points): 11 s on 4 vCPUs (Intel Xeon).", "r²SCAN single point with band energies, 4 runs (6 atoms, 360 k-points): from 3 s (bands at 320 k-points) to 7 s (bands at 307 k-points) on 16 vCPUs, summing to 19 s.", "BoltzTraP2, band interpolation and Boltzmann transport, 3 runs (6 atoms, 5 bands): from 8 s (770 irreducible k-points) to 9 s (307 irreducible k-points) on 4 vCPUs (AMD EPYC), summing to 26 s.", "Together these used 7.5 vCPU-minutes."]}}